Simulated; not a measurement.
{"material": "Ga(010) on TiSi(110) (FeB structure)", "family": "metal films on silicides and a germanide", "design": {"metal": "Ga(010)", "substrate": "TiSi(110)"}, "interface": "Ga(010) on TiSi(110) (FeB structure)", "metal_structure": "α-gallium", "model": "A clean film on a clean face, at 0 K. It is strained to a common cell with at least six of its atoms to a layer, and never to a smaller one or a multiple of that, even where the two lattices match, so it usually meets the face at many different sites. The work of adhesion is the work to part them, or twice the metal's surface energy if that is less. The contact angle follows from it by the Young–Dupré equation.", "method": "r²SCAN+rVV10 with PAW at 450 eV, in the DFT code. The learned potential PET-MAD searched for the face's reconstruction and the film's placing, and DFT relaxed the lowest that it found, with the ceramic's lower half held and the film's outer layers rigid. There is no dipole correction. Each material's crystal and surface energy, and an insulator's band edges, were calculated once beforehand, and aren't among this design's timed runs.", "check_against_measurements": {"summary": "No measurement of wetting was found for these crystals, so the values are unchecked. On insulating oxides and halides, the same method's changes were 0.73 J/m² off, against 0.84 for predicting none.", "properties": {}}, "known_limit": "The work to part is the strained film's, while the metal's surface energy is the unstrained one. The contact angle, the cap on the work of adhesion and any interface energy therefore mix the two, and may be biased where the strain changes the film's area by over 5%, as it does in this cell. The size of that bias wasn't calculated.", "warnings": ["To fit the cell, the film is strained by over 7% in one direction, far more than a thick film would hold. The work to part is that strained film's, while the metal's surface energy, which sets the contact angle and caps the work of adhesion, is the unstrained one."], "caution": "Some of these results are doubtful; see the notes after them.", "work_of_adhesion_J_per_m2": 2.17, "work_to_part_J_per_m2": 2.17, "work_to_part_before_sides_relax_J_per_m2": 2.54, "work_to_part_by_PET_MAD_J_per_m2": 1.92, "given_back_as_sides_relax_J_per_m2": {"film": 0.21, "ceramic": 0.17}, "contact_angle_degrees": 50, "metal_surface_energy_J_per_m2": 1.32, "ceramic_surface_energy_mean_of_both_faces_J_per_m2": 2.13, "first_layer_above_highest_ceramic_atom_angstrom": 1.27, "first_layer_to_nearest_ceramic_atom": {"Ga–Ti": {"least_angstrom": 2.62, "mean_angstrom": 2.74, "film_atoms": 12, "film_atoms_near_the_least": 12, "near_means_within_angstrom": 0.35}, "Ga–Si": {"least_angstrom": 2.47, "mean_angstrom": 2.65, "film_atoms": 12, "film_atoms_near_the_least": 10, "near_means_within_angstrom": 0.35}}, "in_the_top_angstrom_of_a_cell_of_the_bare_face": "2 Ti and 2 Si", "area_angstrom2": 111.1, "film_principal_strains": [0.0041, -0.0792], "angle_as_laid_between_film_shortest_in_plane_bond_and_face_shortest_repeat_degrees": 0.3, "k_mesh": [3, 2, 1], "crystals": ["TiSi is indexed in Pnma, with a = 6.490 Å, b = 3.627 Å, c = 4.982 Å, as DFT relaxed it. It started from the Materials Project's entry mp-7092, which PET-MAD relaxed first.", "Ga is indexed in Cmce, with a = 4.461 Å, b = 7.564 Å, c = 4.491 Å, as DFT relaxed it."], "structure_relaxed_by_PET_MAD": {"cell_angstrom": [[-7.435, 4.982, 0.0], [-7.435, -9.964, 0.0], [0.0, 0.0, 30.469]], "elements": ["Ti", "Ti", "Ti", "Si", "Si", "Si", "Si", "Si", "Si", "Ti", "Ti", "Ti", "Ti", "Ti", "Ti", "Si", "Si", "Si", "Si", "Si", "Si", "Ti", "Ti", "Ti", "Ti", "Ti", "Ti", "Si", "Si", "Si", "Si", "Si", "Si", "Ti", "Ti", "Ti", "Ti", "Ti", "Ti", "Si", "Si", "Si", "Si", "Si", "Si", "Ti", "Ti", "Ti", "Ti", "Ti", "Ti", "Si", "Si", "Si", "Si", "Si", "Si", "Ti", "Ti", "Ti", "Ti", "Ti", "Ti", "Si", "Si", "Si", "Si", "Si", "Si", "Ti", "Ti", "Ti", "Ga", "Ga", "Ga", "Ga", "Ga", "Ga", "Ga", "Ga", "Ga", "Ga", "Ga", "Ga", "Ga", "Ga", "Ga", "Ga", "Ga", "Ga", "Ga", "Ga", "Ga", "Ga", "Ga", "Ga", "Ga", "Ga", "Ga", "Ga", "Ga", "Ga", "Ga", "Ga", "Ga", "Ga", "Ga", "Ga", "Ga", "Ga", "Ga", "Ga", "Ga", "Ga", "Ga", "Ga", "Ga", "Ga", "Ga", "Ga", "Ga", "Ga", "Ga", "Ga", "Ga", "Ga", "Ga", "Ga", "Ga", "Ga", "Ga", "Ga", "Ga", "Ga", "Ga", "Ga", "Ga", "Ga", "Ga", "Ga", "Ga", "Ga", "Ga", "Ga"], "positions_angstrom": [[-11.619, -4.445, 5.5], [-4.183, 0.537, 5.5], [-4.183, -4.445, 5.5], [-10.778, -1.948, 5.557], [-10.778, -6.93, 5.557], [-3.343, -1.948, 5.557], [-14.07, -4.239, 5.789], [-6.635, 0.743, 5.789], [-6.635, -4.239, 5.789], [-5.826, -6.839, 6.436], [-5.826, 3.125, 6.436], [-5.826, -1.857, 6.436], [-8.749, -3.104, 6.877], [-8.749, -8.086, 6.877], [-8.749, 1.878, 6.877], [-8.023, -0.672, 7.066], [-8.023, -5.654, 7.066], [-0.588, -0.672, 7.066], [-11.188, -3.157, 7.554], [-3.753, 1.825, 7.554], [-3.753, -3.157, 7.554], [-10.446, -0.61, 7.901], [-10.446, -5.592, 7.901], [-3.01, -0.61, 7.901], [-13.323, -4.337, 8.375], [-5.887, 0.645, 8.375], [-5.887, -4.337, 8.375], [-5.128, -6.729, 8.849], [-5.128, 3.234, 8.849], [-5.128, -1.748, 8.849], [-8.335, -4.26, 9.093], [-8.335, -9.242, 9.093], [-8.335, 0.722, 9.093], [-7.588, -1.851, 9.51], [-7.588, -6.833, 9.51], [-7.588, 3.131, 9.51], [-10.449, -3.121, 10.025], [-3.018, 1.861, 10.008], [-3.011, -3.13, 10.027], [-9.707, -0.692, 10.416], [-9.71, -5.678, 10.392], [-2.281, -0.703, 10.375], [-12.916, -3.22, 10.672], [-5.493, 1.757, 10.637], [-5.474, -3.226, 10.687], [-4.705, -5.624, 11.141], [-12.15, -5.615, 11.112], [-4.707, -0.633, 11.119], [-7.6, -4.334, 11.592], [-7.597, -9.342, 11.516], [-7.585, 0.636, 11.546], [-6.867, -6.774, 11.987], [-6.831, 3.212, 11.99], [-6.821, -1.775, 12.005], [-10.062, -4.305, 12.344], [-2.568, 0.708, 12.3], [-9.984, 0.711, 12.4], [-9.279, -1.899, 12.672], [-9.339, -6.825, 12.676], [-1.836, -1.813, 12.634], [-12.286, -3.156, 13.128], [-4.82, 1.794, 13.031], [-4.732, -3.132, 13.145], [-11.379, -0.773, 13.658], [-11.543, -5.751, 13.614], [-3.942, -0.685, 13.626], [-7.491, -8.224, 13.821], [-7.387, 1.79, 13.848], [-7.225, -3.159, 13.935], [-6.418, -5.678, 14.212], [-14.016, -5.631, 14.336], [-6.393, -0.563, 14.237], [-9.194, 4.255, 15.307], [-12.814, 7.027, 15.589], [-11.624, 0.704, 15.672], [-16.358, 3.887, 15.149], [-13.43, -2.928, 15.77], [-16.577, -0.756, 15.143], [-11.772, 3.177, 15.821], [-15.277, 5.918, 16.182], [-14.634, 0.726, 16.254], [-17.565, 1.587, 14.926], [-17.682, -3.208, 14.897], [-19.429, -0.09, 16.047], [-6.932, 3.221, 17.311], [-10.562, 5.64, 17.289], [-9.928, -0.19, 17.445], [-13.633, 2.572, 17.649], [-11.408, -3.058, 17.486], [-15.413, -1.692, 17.278], [-9.628, 2.504, 17.306], [-13.098, 5.028, 17.295], [-12.686, -0.87, 17.299], [-16.316, 2.304, 17.304], [-15.174, -4.338, 17.179], [-18.038, -1.737, 17.356], [-10.174, 2.699, 19.763], [-13.892, 5.19, 19.763], [-12.652, -0.622, 19.763], [-16.37, 1.869, 19.763], [-15.131, -3.943, 19.763], [-18.848, -1.452, 19.763], [-10.161, 5.182, 19.763], [-13.879, 7.673, 19.763], [-12.64, 1.86, 19.763], [-16.358, 4.351, 19.763], [-15.118, -1.461, 19.763], [-18.836, 1.03, 19.763], [-8.315, 1.454, 21.188], [-12.033, 3.945, 21.188], [-10.794, -1.867, 21.188], [-14.511, 0.624, 21.188], [-13.272, -5.189, 21.188], [-16.99, -2.698, 21.188], [-8.303, 3.936, 21.188], [-12.02, 6.427, 21.188], [-10.781, 0.615, 21.188], [-14.499, 3.106, 21.188], [-13.26, -2.706, 21.188], [-16.977, -0.215, 21.188], [-8.935, 4.36, 23.544], [-12.652, 6.851, 23.544], [-11.413, 1.039, 23.544], [-15.131, 3.53, 23.544], [-13.892, -2.283, 23.544], [-17.609, 0.208, 23.544], [-11.401, 3.521, 23.544], [-15.118, 6.012, 23.544], [-13.879, 0.2, 23.544], [-17.597, 2.691, 23.544], [-16.358, -3.121, 23.544], [-20.075, -0.63, 23.544], [-7.076, 3.114, 24.969], [-10.794, 5.605, 24.969], [-9.554, -0.207, 24.969], [-13.272, 2.284, 24.969], [-12.033, -3.528, 24.969], [-15.75, -1.037, 24.969], [-9.542, 2.276, 24.969], [-13.259, 4.767, 24.969], [-12.02, -1.046, 24.969], [-15.738, 1.445, 24.969], [-14.499, -4.367, 24.969], [-18.216, -1.876, 24.969]]}, "structure_relaxed_by_DFT": {"cell_angstrom": [[-7.435, 4.982, 0.0], [-7.435, -9.964, 0.0], [0.0, 0.0, 30.469]], "elements": ["Ti", "Ti", "Ti", "Si", "Si", "Si", "Si", "Si", "Si", "Ti", "Ti", "Ti", "Ti", "Ti", "Ti", "Si", "Si", "Si", "Si", "Si", "Si", "Ti", "Ti", "Ti", "Ti", "Ti", "Ti", "Si", "Si", "Si", "Si", "Si", "Si", "Ti", "Ti", "Ti", "Ti", "Ti", "Ti", "Si", "Si", "Si", "Si", "Si", "Si", "Ti", "Ti", "Ti", "Ti", "Ti", "Ti", "Si", "Si", "Si", "Si", "Si", "Si", "Ti", "Ti", "Ti", "Ti", "Ti", "Ti", "Si", "Si", "Si", "Si", "Si", "Si", "Ti", "Ti", "Ti", "Ga", "Ga", "Ga", "Ga", "Ga", "Ga", "Ga", "Ga", "Ga", "Ga", "Ga", "Ga", "Ga", "Ga", "Ga", "Ga", "Ga", "Ga", "Ga", "Ga", "Ga", "Ga", "Ga", "Ga", "Ga", "Ga", "Ga", "Ga", "Ga", "Ga", "Ga", "Ga", "Ga", "Ga", "Ga", "Ga", "Ga", "Ga", "Ga", "Ga", "Ga", "Ga", "Ga", "Ga", "Ga", "Ga", "Ga", "Ga", "Ga", "Ga", "Ga", "Ga", "Ga", "Ga", "Ga", "Ga", "Ga", "Ga", "Ga", "Ga", "Ga", "Ga", "Ga", "Ga", "Ga", "Ga", "Ga", "Ga", "Ga", "Ga", "Ga", "Ga"], "positions_angstrom": [[-11.619, -4.445, 5.5], [-4.183, 0.537, 5.5], [-4.183, -4.445, 5.5], [-10.778, -1.948, 5.557], [-10.778, -6.93, 5.557], [-3.343, -1.948, 5.557], [-14.07, -4.239, 5.789], [-6.635, 0.743, 5.789], [-6.635, -4.239, 5.789], [-5.826, -6.839, 6.436], [-5.826, 3.125, 6.436], [-5.826, -1.857, 6.436], [-8.749, -3.104, 6.877], [-8.749, -8.086, 6.877], [-8.749, 1.878, 6.877], [-8.023, -0.672, 7.066], [-8.023, -5.654, 7.066], [-0.588, -0.672, 7.066], [-11.188, -3.157, 7.554], [-3.753, 1.825, 7.554], [-3.753, -3.157, 7.554], [-10.446, -0.61, 7.901], [-10.446, -5.592, 7.901], [-3.01, -0.61, 7.901], [-13.323, -4.337, 8.375], [-5.887, 0.645, 8.375], [-5.887, -4.337, 8.375], [-5.128, -6.729, 8.849], [-5.128, 3.234, 8.849], [-5.128, -1.748, 8.849], [-8.335, -4.26, 9.093], [-8.335, -9.242, 9.093], [-8.335, 0.722, 9.093], [-7.588, -1.851, 9.51], [-7.588, -6.833, 9.51], [-7.588, 3.131, 9.51], [-10.456, -3.123, 10.004], [-3.024, 1.858, 9.991], [-3.018, -3.137, 10.011], [-9.712, -0.698, 10.417], [-9.713, -5.682, 10.393], [-2.278, -0.713, 10.365], [-12.936, -3.206, 10.67], [-5.504, 1.754, 10.638], [-5.494, -3.221, 10.678], [-4.736, -5.62, 11.14], [-12.175, -5.613, 11.112], [-4.721, -0.642, 11.122], [-7.62, -4.337, 11.602], [-7.615, -9.355, 11.526], [-7.598, 0.625, 11.551], [-6.896, -6.781, 11.997], [-6.849, 3.194, 11.975], [-6.843, -1.782, 12.002], [-10.088, -4.302, 12.325], [-2.598, 0.705, 12.264], [-10.006, 0.701, 12.392], [-9.307, -1.907, 12.656], [-9.369, -6.831, 12.67], [-1.859, -1.826, 12.623], [-12.313, -3.161, 13.109], [-4.83, 1.792, 13.033], [-4.747, -3.139, 13.108], [-11.393, -0.783, 13.642], [-11.534, -5.753, 13.62], [-3.94, -0.69, 13.629], [-7.521, -8.233, 13.826], [-7.383, 1.792, 13.839], [-7.213, -3.148, 13.927], [-6.445, -5.679, 14.223], [-14.005, -5.65, 14.282], [-6.404, -0.561, 14.232], [-9.192, 4.232, 15.266], [-12.812, 7.025, 15.591], [-11.678, 0.667, 15.622], [-16.325, 3.814, 15.134], [-13.428, -2.948, 15.749], [-16.63, -0.772, 15.13], [-11.82, 3.136, 15.782], [-15.29, 5.903, 16.164], [-14.771, 0.756, 16.25], [-17.655, 1.629, 14.952], [-17.702, -3.233, 14.898], [-19.464, -0.141, 16.038], [-6.92, 3.204, 17.298], [-10.608, 5.582, 17.301], [-9.966, -0.146, 17.434], [-13.647, 2.547, 17.639], [-11.463, -3.094, 17.485], [-15.412, -1.707, 17.276], [-9.634, 2.525, 17.305], [-13.114, 4.985, 17.258], [-12.762, -0.866, 17.277], [-16.398, 2.368, 17.344], [-15.171, -4.362, 17.178], [-18.04, -1.743, 17.361], [-10.176, 2.703, 19.768], [-13.894, 5.194, 19.768], [-12.654, -0.618, 19.768], [-16.372, 1.872, 19.768], [-15.133, -3.94, 19.768], [-18.85, -1.449, 19.768], [-10.163, 5.185, 19.768], [-13.881, 7.676, 19.768], [-12.642, 1.864, 19.768], [-16.36, 4.355, 19.768], [-15.12, -1.457, 19.768], [-18.838, 1.034, 19.768], [-8.317, 1.457, 21.192], [-12.035, 3.948, 21.192], [-10.796, -1.864, 21.192], [-14.513, 0.627, 21.192], [-13.274, -5.185, 21.192], [-16.992, -2.694, 21.192], [-8.305, 3.94, 21.192], [-12.022, 6.431, 21.192], [-10.783, 0.618, 21.192], [-14.501, 3.109, 21.192], [-13.262, -2.703, 21.192], [-16.979, -0.212, 21.192], [-8.937, 4.363, 23.549], [-12.654, 6.854, 23.549], [-11.415, 1.042, 23.549], [-15.133, 3.533, 23.549], [-13.894, -2.279, 23.549], [-17.611, 0.212, 23.549], [-11.403, 3.525, 23.549], [-15.12, 6.016, 23.549], [-13.881, 0.203, 23.549], [-17.599, 2.694, 23.549], [-16.36, -3.118, 23.549], [-20.077, -0.627, 23.549], [-7.078, 3.118, 24.974], [-10.796, 5.609, 24.974], [-9.556, -0.203, 24.974], [-13.274, 2.288, 24.974], [-12.035, -3.525, 24.974], [-15.752, -1.034, 24.974], [-9.544, 2.279, 24.974], [-13.261, 4.77, 24.974], [-12.022, -1.042, 24.974], [-15.74, 1.449, 24.974], [-14.501, -4.363, 24.974], [-18.218, -1.872, 24.974]]}, "notes_on_the_results": {"warnings": ["The first layer's atoms have moved sideways against one another by 0.8 Å in rms, so that layer has turned or rearranged under the rest of the film, and the results are for that structure. In PET-MAD this placing takes 1.92 J/m² to part, against a median of 1.87 for all 16.", "The ceramic's top, from which the height is taken, is at its highest Ti, and 0.29 Å above the bare face's. Of the atoms in its outer 1 Å, 3 of 6 Ti have risen by 0.23 to 0.29 Å and 1 of 6 Si has sunk by 0.11 Å. The rest have kept their heights within 0.1 Å.", "Ga(010) is a costly face of α-Ga (1.32 J/m², against 0.75 for (100) by the same method), so it overstates how strongly gallium can hold."]}, "run_times": ["search of a film's placings with PET-MAD (144 atoms): 258 s on 16 vCPUs (AMD EPYC).", "r²SCAN+rVV10 relaxation of a slab, 5 runs (72 to 144 atoms): 34 to 807 s each on 16 vCPUs (AMD EPYC, Intel Xeon)."]}